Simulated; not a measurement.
{"fragment": "Cp", "formula": "C5H5", "abbreviations": {"Cp": "cyclopentadienyl, C5H5"}, "face": "Ni₂Al₃(10-11)", "about": "Part of a network of reactions for the thermal atomic layer deposition of Ni2Al3 on itself. The slab was cut from the crystal at rev-vdW-DF2's lattice (a = 4.023, c = 4.895 Å), and is 8.5 Å thick, with its lowest 56% of atoms held and Al outermost. In rev-vdW-DF2 it had the lowest surface energy of 27 endings of 9 low-index faces that aren't polar, each in its smallest cell, at chemical potentials midway between those of the film's equilibria with its two neighbouring solids. In rev-vdW-DF2's tests of this slab with Cl, CO and an adatom, a finer k-mesh than the energies' moved an energy of adsorption by up to 0.01 eV (0.9%), a wider cell (where the site was the same) by 0.01 eV (0.9%), and more held layers by 0.04 eV (2.9%), where the percentages are of those energies' mean size.", "method": "Plane-wave PAW DFT. rev-vdW-DF2 made the structures and vibrations, from starts that learned potentials proposed, and r²SCAN+rVV10, optB88-vdW and RPBE are single points on those structures. optB88-vdW is close kin to rev-vdW-DF2, so their agreement shows little, and RPBE has no dispersion, so it binds large fragments too weakly. A star marks what is adsorbed. Each fragment is alone in its cell on a clean face, where a film that grows is crowded and rough. Energies are electronic, with no zero-point energy unless they say so. The slab is Al60Ni30, with its lowest 50 atoms held, in a cell of 1.21 nm² by 25 Å, with a dipole correction. Its k-mesh is 2×2 shifted for structures and 3×3 for energies, which are extrapolated from a Gaussian smearing of 0.2 eV. Each energy had a search for lower electronic states. rev-vdW-DF2's also tested for a magnet, and the other methods have spin only where it found one. Free molecules and solids were relaxed in rev-vdW-DF2 too, in cells and meshes of their own, and each method has one cutoff for them and the slab. Atoms count as bonded within 1.22 times the sum of their covalent radii plus 0.1 Å, and hollows of different stacking aren't told apart. Wavenumbers are with the slab held still, so by the reduced mass the stretch of a bond to one of its atoms is too low, by up to about half where that atom is much the lighter.", "search": "The learned potential PET-MAD relaxed 112 starts, which were made by docking it at random sites. It then tried 96 changes to the lowest. Another learned potential relaxed 144 more starts. DFT relaxed 5 of the proposed structures.", "known_errors": ["Against 9 binding energies of H, O and small molecules on Ru, Rh and Ir, derived from measurements, the mean absolute error was 0.33 eV (29% of the mean size) in rev-vdW-DF2, 0.49 (43%) in r²SCAN+rVV10, 0.33 (29%) in optB88-vdW and 0.29 (25%) in RPBE. In rev-vdW-DF2, all of them were too strong. RPBE's error is mostly that of NH₃ and two alkanes, which it binds too weakly or not at all. In rev-vdW-DF2, 7 differences between them of over 0.2 eV (0.61 on average) were 25% off, and 100% had the right sign. So rev-vdW-DF2 missed our pass mark (0.2 eV and 25%, with differences under 50% off and 85% right in sign). Trends between faces are barely tested. No measured case had a halogen, a precursor or a large ligand, or was on Mo or a compound.", "A random 75 early fragments were searched again, about three times as hard and from another seed. In rev-vdW-DF2 that found a state over 0.1 eV lower (3% of a mean formation energy) in 6 of them, by at most 0.8 eV. The larger ones among them had had about 50 to 65 starts on PET-MAD, where later ones have 112."], "first_starts_that_became_something_else_on_PET-MAD": {"cyclo[CCHCHCHCH]* + H*": 3}, "formation_energy_eV": {"reaction": "5 CH4(g) → (Cp)* + 7.5 H2(g)", "rev-vdW-DF2": 4.31, "r²SCAN+rVV10": 5.03, "optB88-vdW": 4.22, "RPBE": 5.74, "range": "1.52 eV, 32% of their mean size (0.81 eV without RPBE)", "signs": "agree"}, "in_rev-vdW-DF2": {"bonded": "C to 1 Al (×3)", "bonds_to_the_slab_Å": {"C3–Al(s)": [2.07], "C5–Al(s)": [2.04], "C7–Al(s)": [2.07]}, "own_bonds_Å": {"C1–C3": 1.48, "C3–C5": 1.56, "C5–C7": 1.56, "C1–C9": 1.37, "C7–C9": 1.48}, "bader_charge_e": -1.93, "bader_charges_e": {"C1": -0.16, "C3": -0.55, "C5": -0.58, "C7": -0.55, "C9": -0.15}, "work_function_eV": {"clean": 3.87, "with_it": 3.84}, "largest_move_of_a_slab_atom_Å": 0.38, "poses_and_their_eV_above_it_on_the_structures_mesh": [["C to 1 Al (×3)", 0.0], ["C to 1 Al (×3)", 0.08], ["C to 1 Al (×4)", 0.11], ["C to 1 Al (×5)", 0.11]], "structure_Å": "C1 0.00 0.00 2.44; H2 0.97 0.43 2.72; C3 -0.20 -1.43 2.09; H4 0.32 -2.12 2.76; C5 -1.75 -1.61 2.04; H6 -2.11 -2.21 2.89; C7 -2.33 -0.16 2.09; H8 -3.20 -0.04 2.76; C9 -1.18 0.70 2.45; H10 -1.27 1.75 2.72; Al(s) 0.54 -1.67 0.17; Al(s) -2.24 -2.42 0.23; Al(s) -2.89 0.38 0.17"}, "run_times": ["a search for a fragment's poses with the learned potential PET-MAD (100 atoms): 547 s on 16 vCPUs (AMD EPYC).", "relaxations with a learned potential, and not DFT (100 atoms): 11 s on one shared H100.", "rev-vdW-DF2 relaxation of a slab, 6 runs (90 to 100 atoms): 31 to 269 s each on 16 vCPUs (AMD EPYC, Intel Xeon).", "rev-vdW-DF2 single point on a slab, with a search for lower electronic states, 3 runs (90 to 100 atoms): 43 to 650 s each on 16 vCPUs (AMD EPYC, Intel Xeon).", "r²SCAN+rVV10 single point on a slab, with a search for lower electronic states, 2 runs (90 to 100 atoms): 135 to 162 s each on 16 vCPUs (AMD EPYC).", "optB88-vdW single point on a slab, with a search for lower electronic states, 2 runs (90 to 100 atoms): 32 to 60 s each on 16 vCPUs (AMD EPYC).", "RPBE single point on a slab, with a search for lower electronic states, 2 runs (90 to 100 atoms): 42 to 52 s each on 16 vCPUs (AMD EPYC).", "rev-vdW-DF2 force constants of an adsorbate by finite differences in the DFT code, 2 runs (100 atoms): 844 to 1,425 s each on 16 vCPUs (Intel Xeon)."]}